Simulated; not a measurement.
{"formula": "Cs2LiAlBr6", "space_group": "Fm-3m", "property": "refractive index and optical absorption", "method": {"name": "r²SCAN+rVV10 by independent particles, moved to HSE06's gap, without excitons, local fields, phonons or spin–orbit coupling", "program": "dft", "known_error": "In our tests on 54 crystals with direct gaps over 1.2 eV, it missed the refractive index measured below the gap by 3% on average, while Abbe numbers were about a quarter too high, and absorption near the edge was often only half the measured."}, "notes": ["The onsets share the error of HSE06's gap. In our tests on 150 semiconductors to which it gave 1 to 4 eV, HSE06 missed the measured gap by 0.3 eV on average, and was up to about 1 eV too narrow in ionic ones.", "The remaining notes are on the crystal's structure and ground state.", "The gap of a halide in r²SCAN+rVV10 is typically 25 to 35% too narrow, by our tests."], "caution": "Some of these results are doubtful; see the notes after them.", "values": {"refractive_index_at_long_wavelengths": 1.85, "electronic_permittivity": 3.44, "refractive_index_at_589_nm": 1.89, "abbe_number": 32, "onset_of_direct_absorption_at_1_per_μm_eV": 4.01, "onset_above_band_gap_eV": 0.42, "onset_of_direct_absorption_at_10_per_μm_eV": 5.03, "direct_absorption_at_589_nm_per_μm": 0, "efficiency_of_an_ideal_solar_cell_0.5_μm_thick_by_direct_absorption_percent": 0.0}, "structure": {"cell": {"a": 10.577}, "sites": [["Cs", "8c", 0.25, 0.25, 0.25], ["Li", "4a", 0, 0, 0], ["Al", "4b", 0.5, 0.5, 0.5], ["Br", "24e", 0.2618, 0, 0]], "relaxed_in": "r²SCAN+rVV10", "starting_structure": "a calculated one from the Alexandria database"}, "ground_state": {"method": "r²SCAN+rVV10", "program": "dft", "energy_above_hull_meV_per_atom": 31, "magnetic_order": "none"}, "notes_on_the_results": {"notes": ["Every transition is moved up by 0.52 eV, which makes the least direct gap 3.60 eV, as in HSE06. That is also its band gap.", "The transition across r²SCAN+rVV10's least direct gap, at Γ, is forbidden or nearly so: its Kane energy 2|p|²/m is under 0.01 eV. The first transition at that point whose mean Kane energy is 1 eV or more lies 0.39 eV higher.", "Direct absorption that is under 1 per μm, but can still matter in a thick piece, begins at the least direct gap of 3.60 eV.", "Up to 11 eV, the mean ε₂, smoothed by 0.1 eV, has peaks of 0.78 at 5.1 eV, 7.5 at 8.3 eV and 4.8 at 10.1 eV.", "Spin–orbit coupling, which is left out, narrows the least direct gap by 0.12 eV, and may move the onsets by as much."]}, "run_times": {"this_property": ["HSE06 single point with band energies (10 atoms, 16 k-points, bands at 2 k-points): 10 s on 16 vCPUs (Intel Xeon).", "r²SCAN+rVV10 single point with independent-particle optics (10 atoms, 4×4×4 k-mesh, 86 bands, k·p interpolation between the k-points): 20 s on 4 vCPUs (Intel Xeon).", "r²SCAN+rVV10 single point with independent-particle optics (10 atoms, 4×4×4 k-mesh, 1 k-point for the optics, 23 empty bands): 13 s on 4 vCPUs (Intel Xeon).", "Together these used 4.9 vCPU-minutes."]}}